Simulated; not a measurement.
{"formula": "K3AuO", "space_group": "Pm-3m", "property": "refractive index and optical absorption", "method": {"name": "r²SCAN+rVV10 by independent particles, moved to HSE06's gap, without excitons, local fields, phonons or spin–orbit coupling", "program": "dft", "known_error": "In our tests on 54 crystals with direct gaps over 1.2 eV, it missed the refractive index measured below the gap by 3% on average, while Abbe numbers were about a quarter too high, and absorption near the edge was often only half the measured."}, "notes": ["The onsets share the error of HSE06's gap. In our tests on 150 semiconductors to which it gave 1 to 4 eV, HSE06 missed the measured gap by 0.3 eV on average, and was up to about 1 eV too narrow in ionic ones."], "caution": "Some of these results are doubtful; see the notes after them.", "values": {"refractive_index_at_long_wavelengths": 2.05, "electronic_permittivity": 4.19, "refractive_index_at_589_nm": 2.16, "abbe_number": null, "onset_of_direct_absorption_at_1_per_μm_eV": 1.52, "onset_above_band_gap_eV": 0.07, "onset_of_direct_absorption_at_10_per_μm_eV": 2.37, "direct_absorption_at_589_nm_per_μm": 7.8, "efficiency_of_an_ideal_solar_cell_0.5_μm_thick_by_direct_absorption_percent": 29.8}, "structure": {"cell": {"a": 5.178}, "sites": [["K", "3c", 0, 0.5, 0.5], ["Au", "1a", 0, 0, 0], ["O", "1b", 0.5, 0.5, 0.5]], "relaxed_in": "r²SCAN+rVV10", "starting_structure": "a calculated one from the Open Quantum Materials Database"}, "ground_state": {"method": "r²SCAN+rVV10", "program": "dft", "energy_above_hull_meV_per_atom": 31, "magnetic_order": "none"}, "notes_on_the_results": {"notes": ["Every transition is moved up by 0.81 eV, which makes the least direct gap 1.52 eV, as in HSE06. The band gap in HSE06 is 1.45 eV, and without phonons nothing is absorbed between the two.", "The transition across r²SCAN+rVV10's least direct gap, at X, is weak: its Kane energy 2|p|²/m is 0.43 eV, as a mean over polarisations. That is summed over the 2 transitions within about 0.03 eV of the lowest. The first transition at that point whose mean Kane energy is 1 eV or more lies 2.81 eV higher.", "Up to 9 eV, the mean ε₂, smoothed by 0.1 eV, has peaks of 1.8 at 2.4 eV, 5.7 at 5.1 eV and 0.66 at 8.3 eV.", "Light of 589 nm lies above the direct gap, so the index there is the real part of a complex one, which we haven't tested and which can change fast with the wavelength. The index doesn't rise from 656 nm to 486, where it is 2.18 and 2.01, so it has no Abbe number.", "Sunlight (AM1.5G) offers 30.9 mA/cm² above the band gap of 1.45 eV, of which a film 500 nm thick on a mirror, with no reflection at its front, absorbs 28.2 by direct transitions. With only the radiative loss of a perfect absorber with that gap, a film's efficiency would be 29.8%. That is as uncertain as the absorption near the edge.", "The shift exceeds the gap that it corrects, so the strength of the absorption near the edge is uncertain. If p, d or f levels of Au form a band edge, spin–orbit coupling mixes them, which can brighten a weak or forbidden transition, though not one that parity forbids.", "Spin–orbit coupling, which is left out, narrows the least direct gap by 0.07 eV, and may move the onsets by as much.", "The remaining notes are on the crystal's structure and ground state.", "The crystal's relaxation began in space group I4/mcm with 10 atoms in the primitive cell, and ended within 0.03 Å of the higher symmetry of space group Pm-3m.", "Learned potentials relaxed some other structures of this formula and put them higher, and DFT didn't calculate them, so one may still be lower.", "In our tests on compounds of Rh, Ir, Pd, Pt or Au with oxygen or a halogen, so narrow a gap in r²SCAN+rVV10 was typically 45 to 65% narrower than HSE06's, which may itself be too wide."]}, "run_times": {"this_property": ["HSE06 single point with band energies (5 atoms, 108 k-points, bands at 1 k-point): 11 s on 16 vCPUs (Intel Xeon).", "r²SCAN+rVV10 single point with independent-particle optics (5 atoms, 256 k-points, 52 bands, k·p interpolation between the k-points): 23 s on 4 vCPUs (Intel Xeon).", "r²SCAN+rVV10 single point with independent-particle optics (5 atoms, 256 k-points, 1 k-point for the optics, 9 empty bands): 13 s on 4 vCPUs (Intel Xeon).", "Together these used 5.3 vCPU-minutes."]}}